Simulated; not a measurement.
{"formula": "Na2CN2", "space_group": "C2/m", "property": "refractive index and optical absorption", "method": {"name": "r²SCAN by independent particles, moved to HSE06's gap, without excitons, local fields, phonons or spin–orbit coupling", "program": "our DFT code", "known_error": "In our tests on 54 crystals with direct gaps over 1.2 eV, it missed the refractive index measured below the gap by 3% on average, while Abbe numbers were about a quarter too high, and absorption near the edge was often only half the measured."}, "notes": ["Local fields, which are strong in a molecule or a molecular ion, would lower the index most along its bonds, and can halve the birefringence.", "The remaining notes are on the crystal's structure and ground state.", "The gap in r²SCAN is typically 20 to 30% too narrow, by our tests."], "caution": "The crystal's structure or ground state is in some doubt; see the notes after the results.", "values": {"refractive_index_at_long_wavelengths": 1.71, "electronic_permittivity": 2.94, "refractive_index_at_589_nm": 1.75, "refractive_index_at_589_nm_by_polarisation": {"along b": 1.53, "at 18° from a": 1.54, "at 37° from c": 2.11}, "birefringence_at_long_wavelengths": 0.538, "birefringence_at_589_nm": 0.58, "abbe_number": 33, "onset_of_direct_absorption_at_1_per_μm_eV": 5.21, "onset_above_band_gap_eV": 0.69, "onset_of_direct_absorption_at_10_per_μm_eV": 6.55, "direct_absorption_at_589_nm_per_μm": 0, "efficiency_of_an_ideal_solar_cell_0.5_μm_thick_by_direct_absorption_percent": 0.0}, "structure": {"cell": {"a": 5.016, "b": 4.953, "c": 5.439, "beta": 108.99}, "sites": [["Na", "4i", 0.3224, 0, 0.693], ["C", "2a", 0, 0, 0], ["N", "4i", 0.1625, 0, 0.2259]], "relaxed_in": "r²SCAN", "starting_structure": "a calculated one from the Materials Project"}, "ground_state": {"method": "r²SCAN", "program": "our DFT code", "energy_above_hull_meV_per_atom": 0, "magnetic_order": "none"}, "notes_on_the_results": {"notes": ["Every transition is moved up by 0.78 eV, which makes the least direct gap 4.72 eV, as in HSE06. The band gap in HSE06 is 4.52 eV, and without phonons nothing is absorbed between the two.", "The transition across r²SCAN's least direct gap, at Γ, is forbidden or nearly so: its Kane energy 2|p|²/m is under 0.01 eV. No transition at that point up to 3.0 eV higher has a mean Kane energy of 1 eV.", "Direct absorption that is under 1 per μm, but can still matter in a thick piece, begins at the least direct gap of 4.72 eV.", "Some polarisation reaches 1 per μm at 5.14 eV, and at 5.35 eV all of them do, a spread of 0.22 eV. The first polarisation lies along b and the last along c, 90° apart.", "Up to 12 eV, the mean ε₂, smoothed, has peaks of 6.8 at 7.2 eV, 9.0 at 7.9 eV and 1.5 at 10.2 eV.", "The onsets share the error of HSE06's gap. In our tests on crystals other than halides to which it gave 4 to 6 eV, HSE06 missed 14 measured band gaps by 0.4 eV on average, nearly always too narrow, and 28 edges of absorption by as much, either way.", "The remaining notes are on the crystal's structure and ground state.", "Only estimates put some other structures of this formula higher, so one may still be lower. They rest partly on a stored DFT result in ABINIT's r²SCAN, shifted by a fit to the scale of our DFT code's r²SCAN, and partly on a structure that a learned potential relaxed, and DFT didn't."]}, "run_times": {"this_property": ["Our DFT code, HSE06 single point with band energies (5 atoms, 96 k-points, bands at 3 k-points): 8 s on 16 vCPUs (AMD EPYC).", "Our DFT code, r²SCAN single point with independent-particle optics, 2 runs (5 atoms, 300 k-points): 5 s (1 k-point for the optics, 10 empty bands) and 3.0 min (15 empty bands) on 4 vCPUs (AMD EPYC).", "Together these used 15 vCPU-minutes."]}}